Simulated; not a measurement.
{"formula": "Y2CrNiSi2C", "space_group": "Cm", "property": "magnetic ordering temperature, exchange couplings and magnons", "method": {"name": "r²SCAN linear response, with a classical Monte Carlo", "program": "The DFT code and UppASD 6.0.2"}, "notes": ["The spins are turned slightly, with all the electrons free to relax, and the energy is mapped on E = −Σ J e·e over pairs of unit vectors, so a positive J favours parallel spins.", "The model leaves out anisotropy, which can hold a collinear order against a small gain.", "The Curie–Weiss temperature is much rougher than an ordering temperature, and can have the wrong sign where couplings compete.", "A coupling's neighbours are the number of such pairs that an atom of its first site has, on average.", "The remaining notes are on the crystal's structure and ground state.", "r²SCAN puts the magnetic metals Cr, Fe and Co too low in energy beside many of their compounds, so one that has been made can seem unstable, most of all where that element is among its competing phases.", "r²SCAN can give a metal moments that are too large, or that the real one lacks, and can choose the wrong order."], "caution": "Some of these results are doubtful; see the notes after them.", "values": {"curie_temperature_K": null, "mean_field_temperature_K": null, "curie_weiss_temperature_K": 272, "model_keeps_the_order": false, "magnon_bandwidth_meV": null, "mean_spins_with_what_they_induce_μB": {"Cr": 1.47}, "chief_couplings": [{"pair": "Cr–Cr", "distance_Å": 3.9, "neighbours": 2, "J_meV": 24.4}, {"pair": "Cr–Cr", "distance_Å": 5.69, "neighbours": 4, "J_meV": 2.8}, {"pair": "Cr–Cr", "distance_Å": 5.78, "neighbours": 4, "J_meV": 7.7}, {"pair": "Cr–Cr", "distance_Å": 7.81, "neighbours": 2, "J_meV": 3.8}, {"pair": "Cr–Cr", "distance_Å": 7.93, "neighbours": 4, "J_meV": 1.9}, {"pair": "Cr–Cr", "distance_Å": 7.99, "neighbours": 4, "J_meV": -4.8}, {"pair": "Cr–Cr", "distance_Å": 11.71, "neighbours": 2, "J_meV": -2.6}]}, "structure": {"cell": {"a": 10.693, "b": 3.903, "c": 6.879, "beta": 128.99}, "sites": [["Y", "2a", 0, 0, 0], ["Y", "2a", 0.1269, 0, 0.5855], ["Cr", "2a", 0.363, 0, 0.2031], ["Ni", "2a", 0.7666, 0, 0.381], ["Si", "2a", 0.408, 0, 0.5925], ["Si", "2a", 0.7073, 0, 0.9806], ["C", "2a", 0.5583, 0, 0.2878]], "relaxed_in": "r²SCAN", "starting_structure": "a calculated one from the Open Quantum Materials Database"}, "ground_state": {"method": "r²SCAN", "program": "dft", "energy_above_hull_meV_per_atom": 36, "magnetic_order": "ferromagnetic", "kind_of_order_is_decided_in_this_method": false}, "notes_on_the_results": {"notes": ["In this calculation it is a metal. The moment on C (0.11 μB) counts as induced, and not as a spin. Induced moments are by Hirshfeld's partitioning.", "All of one atom's couplings add up to: Cr +70.3 meV. The model fades them out between 12 and 24 Å, and each sum is of the faded ones, though the chief couplings are given whole.", "Cooled in UppASD, the model ends in a spiral with a period of about 20 Å, 2.7 meV per spin below this order. That gain is 7.2% of the cooled state's energy. In that state the Cr–Cr pairs at 5.78 Å that are parallel in this order have a mean cosine of −0.14, and the Cr–Cr pairs at 7.99 Å that are parallel in this order have a mean cosine of −0.14.", "In a classical Monte Carlo (UppASD) the cooled state orders at 162 K, against 293 K in mean field. Since that state isn't the collinear order that was calculated, neither of its temperatures is given as a value. Couplings from small turns may not hold so far from the calculated order, so they suggest only that turning some spins would lower it.", "The response is on a k-mesh of 882 points, with a smearing of 0.1 eV.", "A metal's distant couplings converge slowly. In our test on 142 metals of up to 16 atoms, by the force theorem, a k-mesh 1.5 times as fine, with the couplings faded out by 36 Å, changed the mean-field temperature by a median 1%. It changed those stiffnesses and magnon speeds that we would give as values by a median 3%, and one in ten by over 14%, and it reversed the order's stability against small turns in 9 of the metals.", "The remaining notes are on the crystal's structure and ground state.", "The magnetic order is undecided, since the lowest states are too close to rank with confidence."]}, "run_times": {"this_property": ["r²SCAN single point (7 atoms, 144 k-points, spin-polarised, light settings): 13 s on 4 vCPUs (AMD EPYC).", "r²SCAN single point with exchange couplings (7 atoms, 882 k-points, spin-polarised): 2.9 min on 16 vCPUs (Intel Xeon).", "UppASD, classical Heisenberg Monte Carlo temperature scan with the model's ground state (1 spin and 263 couplings per cell, supercells of some thousands of spins): 6.0 min on 2 vCPUs (AMD EPYC).", "Together these used 59 vCPU-minutes."]}}